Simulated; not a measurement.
{"formula": "BaMg2As2", "space_group": "P-3m1", "property": "point defect", "of": {"defect": "K on Ba's site"}, "method": {"name": "DD-RSH-CAM supercell at one k-point, with the atoms held where r²SCAN+rVV10 left them after a search in PBEsol, and corrected for its size", "program": "VASP 6.6.1, with our DFT code for the band gap and the permittivities, and pydefect 0.10.1 for the correction", "known_error": "Four deep acceptors' levels were 0.4 to 1.2 eV deeper than measured."}, "notes": ["Charges from +3 to −1 were calculated, in a supercell of 50 atoms whose images lie 10.9 Å apart. There, at one mean-value k-point, away from Γ, VASP relaxed 14 defect structures with PBEsol, and then, with r²SCAN+rVV10, the best at each charge that the defect held. A relaxation stops, often at its first step in the second functional, once it is predicted to gain under 4 meV more in the first or 8 meV in the second, and that gain is counted. One that runs out of steps may have up to 50 meV left. The size correction (after Kumagai and Oba) uses a static permittivity of 13.5 to 15.6 by axis.", "The remaining notes are on the crystal's structure and ground state.", "The gap in r²SCAN+rVV10 is typically 20 to 30% too narrow, by our tests."], "caution": "Some of these results are doubtful; see the notes after them.", "values": {"stable_charges": null, "transition_levels": null}, "structure": {"cell": {"a": 4.47, "c": 7.724}, "sites": [["Ba", "1a", 0, 0, 0], ["Mg", "2d", "1/3", "2/3", 0.3772], ["As", "2d", "1/3", "2/3", 0.7265]], "relaxed_in": "r²SCAN+rVV10", "starting_structure": "a calculated one from the Materials Project"}, "ground_state": {"method": "r²SCAN+rVV10", "program": "our DFT code", "energy_above_hull_meV_per_atom": 0, "magnetic_order": "none"}, "notes_on_the_results": {"notes": ["VASP then ran DD-RSH-CAM on two of the defect's structures and on the perfect cell, with the atoms held. Those are the states that were stable in r²SCAN or might become so, and the hybrid hasn't tested any other charge. The valence-band top is the perfect cell's highest level, moved by r²SCAN's step from its k-point to the true top, and the gap of 1.8 eV is DD-RSH-CAM's by our DFT code. DD-RSH-CAM's share of exact exchange falls from 100% at short range to 13% at long range, which is the inverse of the crystal's electronic permittivity, and is half way between at 0.4 Å.", "Its levels in DD-RSH-CAM aren't settled, since at a charge of 0 a carrier has a wide orbital, which in so small a cell gains up to 0.2 eV too much by exchange with itself.", "Counting from the valence-band top, the study from r²SCAN+rVV10's energies, in HSE06's gap of 1.7 eV, has (0/−1) shallow, about 0.038 eV from the valence-band top by a hydrogen-like model.", "These further numbers aren't settled. By DD-RSH-CAM's own states, at 0 and −1, (0/−1) lies 0.08 eV above the valence-band top. The energy of so spread a hole depends on the cell. At its one k-point, the perfect crystal's highest filled level lies 0.31 eV below the valence-band top, and the hole gains up to 0.21 eV by exchange with itself."]}, "run_times": {"this_property": ["Our DFT code, r²SCAN DFPT permittivity and Born charges with their ground state (5 atoms, 144 k-points, 320-point k-mesh for the density and further k-points of its own for the field's response): 47 s on 4 vCPUs (AMD EPYC).", "Our DFT code, RPA@r²SCAN dielectric matrix at one q-point with its ground state (5 atoms, 4 k-points, 1,200 empty bands, 150 eV screening cutoff): 11 s on 16 vCPUs (AMD EPYC).", "Our DFT code, DD-RSH-CAM single point (5 atoms, 144 k-points): 25 s on 16 vCPUs (AMD EPYC).", "Our DFT code, DD-RSH-CAM's screened stand-in single point with band energies (5 atoms, 144 k-points, bands at 1 k-point): 29 s on 16 vCPUs (AMD EPYC).", "Our DFT code, r²SCAN single point, 2 runs (5 atoms): 5 s (75 k-points) and 10 s (375 k-points) on 4 vCPUs (AMD EPYC).", "Our DFT code, r²SCAN single point with band energies, 4 runs (5 atoms): from 6 s (75 k-points, bands at 12 k-points) to 11 s (75 k-points, bands at 68 k-points) on 4 vCPUs (AMD EPYC), summing to 33 s.", "Our DFT code, HSE06 single point with band energies (5 atoms, 144 k-points, bands at 1 k-point): 24 s on 16 vCPUs (AMD EPYC).", "Our DFT code, r²SCAN DFPT Γ-point phonons, permittivity and Born charges with their ground state (5 atoms, 144 k-points, 320-point k-mesh for the density and further k-points of its own for the field's response): 25 s on 16 vCPUs (AMD EPYC).", "pydefect, finite-size charge corrections, 17 runs: 2 to 3 s each on 4 vCPUs, summing to 43 s.", "Its runs, timed or not, include those on the perfect crystal, and the semilocal search for the defect's structures."]}}